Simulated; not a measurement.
{"formula": "Cs4CdP2", "space_group": "R-3m", "property": "effective masses", "method": {"name": "r²SCAN+rVV10 without spin–orbit coupling or phonons, as the bare bands' conductivity masses, averaged over each edge's carriers at 300 K", "program": "The DFT code and BoltzTraP2 26.3.1", "known_error": "In our tests against HSE06 with spin–orbit coupling, r²SCAN's mean masses were 8% off for the electrons of 12 semiconductors and 13% off for the holes of nine, which were mostly too light."}, "notes": ["A carrier's mass is the harmonic mean over directions.", "The distance to the next band is the least at one k-point, among the states within 0.1 eV of the edge.", "Coordinates of k are in the reciprocal axes of the conventional cell."], "caution": "The crystal's structure or ground state is in some doubt; see the notes after the results.", "values": {"electron_mass_mₑ": 0.31, "electron_masses_by_direction_mₑ": {"in the ab plane": 0.33, "along c": 0.29}, "electron_density_of_states_mass_mₑ": 0.31, "effective_density_of_conduction_states_at_300_K_per_cm3": 4.3e+18, "conduction_bottom_at": "Γ", "distance_to_the_next_conduction_band_eV": 1.06, "hole_mass_mₑ": 1.6, "hole_masses_by_direction_mₑ": {"in the ab plane": 1.6, "along c": 1.4}, "hole_density_of_states_mass_mₑ": 3.0, "effective_density_of_valence_states_at_300_K_per_cm3": 1.3e+20, "valence_top_at": "zone-boundary point k = (0.5, 0, 0.5)", "distance_to_the_next_valence_band_eV": 0.23}, "structure": {"cell": {"a": 6.172, "c": 28.113}, "sites": [["Cs", "6c", 0, 0, 0.2088], ["Cs", "6c", 0, 0, 0.384], ["Cd", "3a", 0, 0, 0], ["P", "6c", 0, 0, 0.085]], "relaxed_in": "r²SCAN+rVV10", "starting_structure": "a calculated one, made by putting other elements into a structure from the Materials Project or the Crystallography Open Database and relaxing it with the learned potential PET-OMat"}, "ground_state": {"method": "r²SCAN+rVV10", "program": "dft", "energy_above_hull_meV_per_atom": 0, "magnetic_order": "none"}, "notes_on_the_results": {"notes": ["The remaining notes are on the crystal's structure and ground state.", "At its size, the gap in r²SCAN+rVV10 is typically 20 to 40% too narrow, by our tests, and can be under half the real one."]}, "run_times": {"this_property": ["r²SCAN+rVV10 single point with band energies, 2 runs (7 atoms, 108 k-points): 13 s (bands at 34 k-points) and 17 s (bands at 28 k-points) on 4 vCPUs (Intel Xeon).", "r²SCAN+rVV10 single point with band energies, 4 runs (7 atoms, 108 k-points): from 7 s (bands at 113 k-points) to 23 s (bands at 320 k-points) on 16 vCPUs (Intel Xeon), summing to 55 s.", "BoltzTraP2, band interpolation and Boltzmann transport (7 atoms, 3 bands, 312 irreducible k-points): 8 s on 4 vCPUs (AMD EPYC).", "Together these used 17 vCPU-minutes."]}}